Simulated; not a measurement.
{"formula": "Ti2Ni2GaBi", "space_group": "I-42d", "property": "elastic stiffness", "method": {"name": "r²SCAN, from the stresses under strains of about 1% with the atoms relaxed, at 0 K", "program": "dft", "known_error": "In our tests of r²SCAN on semiconductors and insulators without moments, the bulk modulus was typically 6% from the measured one (167 crystals), and the shear modulus 4%, mostly too high (57)."}, "notes": ["The constants are the independent ones, in Voigt's notation, with x along a and y in the plane of a and b.", "The first three moduli are a polycrystal's, as Hill's means of Reuss's and Voigt's bounds, and they give the sound speeds and the Debye temperature. The hydrostatic bulk modulus is a single crystal's, in the limit of zero pressure. The minimum conductivity is Cahill's estimate of what vibrations alone would carry in the same solid fully disordered, at high temperature, and isn't the crystal's.", "An elastically stable crystal can still have unstable vibrations.", "The values leave out spin–orbit coupling.", "The remaining notes are on the crystal's structure and ground state.", "Without spin–orbit coupling, the gap in r²SCAN of a compound of Pb, Bi or Po can be far wider than the real one, as it is in PbTe and Bi₂Te₃."], "structure": {"cell": {"a": 5.861, "c": 11.673}, "sites": [["Ti", "8c", 0, 0, 0.24], ["Ni", "8d", 0.2344, 0.25, 0.125], ["Ga", "4a", 0, 0, 0], ["Bi", "4b", 0, 0, 0.5]], "relaxed_in": "r²SCAN", "starting_structure": "a calculated one from the Open Quantum Materials Database"}, "values": {"bulk_modulus_GPa": 131, "shear_modulus_GPa": 71.9, "young_modulus_GPa": 182, "poisson_ratio": 0.27, "elastically_stable": true, "elastic_constants_GPa": {"C11": 228, "C12": 85.3, "C13": 81.9, "C33": 224, "C44": 71.8, "C66": 72.7}, "density_g_per_cm3": 8.15, "hydrostatic_bulk_modulus_GPa": 131, "bulk_modulus_bounds_GPa": [131, 131], "shear_modulus_bounds_GPa": [71.9, 72.0], "universal_anisotropy_index": 0.0, "bulk_over_shear_modulus": 1.82, "young_moduli_along_x_y_z_GPa": [182, 182, 181], "linear_compressibilities_along_x_y_z_per_TPa": [2.51, 2.51, 2.63], "longitudinal_sound_speed_km_per_s": 5.28, "transverse_sound_speed_km_per_s": 2.97, "mean_sound_speed_km_per_s": 3.31, "debye_temperature_K": 385, "minimum_lattice_thermal_conductivity_W_per_m_K": 0.96}, "ground_state": {"method": "r²SCAN", "program": "dft", "energy_above_hull_meV_per_atom": 0, "magnetic_order": "none"}, "run_times": {"this_property": ["r²SCAN relaxation in a fixed cell for the elastic constants, 4 runs (12 atoms, 245 k-points): from 21 s (3 steps) to 32 s (4 steps) on 16 vCPUs (AMD EPYC), summing to 1.8 min."]}}